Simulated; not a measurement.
{"formula": "Sc2O3", "space_group": "Ia-3", "property": "point defect", "of": {"defect": "interstitial Ta"}, "method": {"name": "HSE06 supercell at one k-point, with the atoms relaxed from where r²SCAN left them after a search in PBEsol, and corrected for its size, with r²SCAN's changes of energy in a larger supercell of 160 atoms", "program": "VASP 6.6.1, with our DFT code for the band gap and the permittivities, and pydefect 0.10.1 for the correction", "known_error": "Twelve levels of V to Ni in five semiconductors, none an oxide or halide, lay 0.2 eV too near the valence band on average and up to 0.75; those tests had no larger supercell, no relaxation in the hybrid and no 4d or 5d guest. This method failed a later check on impurities of many sorts, though it would have passed without the cases in Ge. It missed 11 of 52 measured levels, and we allowed at most a fifth. With each missed one put at a band edge, it was off by 17% of the gap on average, and a guess of mid-gap by 24%. That leaves out 54 more, which it hadn't settled or hadn't been run for. Of the 33 in hosts other than Ge it missed 2, and was off by 9%, against that guess's 24%."}, "notes": ["Each charge's spin was chosen at a k-point that splits degenerate levels, and in PBEsol unless another came close there, so a higher one may be the true one. Only its likeliest places were calculated, so a lower one may have been missed. Only the nearest neighbours are listed, so longer bonds may be left out.", "Spin–orbit coupling is left out, though it is strong in the 5d shell of Ta, so any level or spin that involves that shell is less sure.", "The remaining notes are on the crystal's structure and ground state.", "The gap in r²SCAN is typically 20 to 30% too narrow, by our tests."], "caution": "Some of these results are doubtful; see the notes after them.", "structure": {"cell": {"a": 9.836}, "sites": [["Sc", "8a", 0, 0, 0], ["Sc", "24d", 0.2859, 0, 0.25], ["O", "48e", 0.0955, 0.1415, 0.6312]], "relaxed_in": "r²SCAN", "starting_structure": "a measured one from the Crystallography Open Database"}, "values": {"host_band_gap_eV": 5.72, "stable_charges": [5, 4, 3, 2, 1, 0, -1], "transition_levels": [{"charges": "+5/+4", "above_valence_band_eV": 2.65, "below_conduction_band_eV": 3.07}, {"charges": "+4/+3", "above_valence_band_eV": 3.26, "below_conduction_band_eV": 2.45}, {"charges": "+3/+2", "above_valence_band_eV": 3.48, "below_conduction_band_eV": 2.24}, {"charges": "+2/+1", "above_valence_band_eV": 3.93, "below_conduction_band_eV": 1.78}, {"charges": "+1/0", "above_valence_band_eV": 4.29, "below_conduction_band_eV": 1.42}, {"charges": "0/-1", "above_valence_band_eV": 5.14, "below_conduction_band_eV": 0.57}], "capture_of_a_carrier": {"charge_before": 5, "captures": "electron", "zero_phonon_line_eV": 3.07, "relaxation_energy_eV": 1.08, "mean_phonon_energy_meV": 67, "huang_rhys_factor": 16.1, "classical_barrier_to_nonradiative_capture_eV": 0.92, "emission_peak_if_radiative_eV": 1.99, "emission_width_at_300_K_eV": 0.68}}, "ground_state": {"method": "r²SCAN", "program": "our DFT code", "energy_above_hull_meV_per_atom": 0, "magnetic_order": "none"}, "notes_on_the_results": {"notes": ["Charges from +5 to −1 were calculated, in a supercell of 80 atoms whose images lie 9.8 Å apart. There, at one mean-value k-point, away from Γ, VASP relaxed 25 defect structures with PBEsol, and then, with r²SCAN, the best at each charge that the defect held. A relaxation stops, often at its first step in the second functional, once it is predicted to gain under 4 meV more in the first or 8 meV in the second, and that gain is counted. One that runs out of steps may have up to 50 meV left. The size correction (after Kumagai and Oba) uses a static permittivity of 15.6.", "VASP then relaxed the perfect cell and seven of the defect's structures in HSE06, on the same lattice. The perfect cell's atoms moved by up to 0.01 Å, which gained 0.01 eV, and the defect's structures were given the same moves beforehand. The valence-band top is the perfect cell's highest level, moved by r²SCAN's step from its k-point to the true top. The gap of 5.72 eV is HSE06's by our DFT code on r²SCAN's structure, plus the 0.02 eV by which relaxing widened it at the cell's k-point.", "With r²SCAN, VASP also relaxed the states that are stable or nearly so in a larger supercell, of 160 atoms whose images lie 13.9 Å apart, and corrected them likewise. That changed their energies by −0.09 eV at +5, −0.08 eV at +4, −0.06 eV at +3, −0.06 eV at +2, −0.03 eV at +1, −0.03 eV at 0 and −0.04 eV at −1. HSE06 wasn't run in that cell, and its energies at those charges are given the same changes.", "As the Fermi level rises through the gap, the defect's charge goes from +5 to +4, then +3, then +2, then +1, then 0, then −1. (+5/+4) lies 2.65 eV above the valence-band top and 3.07 eV below the conduction-band bottom. (+4/+3) lies 3.26 eV above the valence-band top and 2.45 eV below the conduction-band bottom. (+3/+2) lies 3.48 eV above the valence-band top and 2.24 eV below the conduction-band bottom. (+2/+1) lies 3.93 eV above the valence-band top and 1.78 eV below the conduction-band bottom. (+1/0) lies 4.29 eV above the valence-band top and 1.42 eV below the conduction-band bottom. (0/−1) lies 5.14 eV above the valence-band top and 0.57 eV below the conduction-band bottom.", "Counting from the valence-band top, the study from r²SCAN's energies, in HSE06's gap of 5.70 eV on r²SCAN's structure, has (+5/+4) at 2.54 eV; (+4/+3) at 3.19 eV; (+3/+2) at 3.36 eV; (+2/+1) at 3.76 eV; (+1/0) at 4.13 eV; (0/−1) at 4.92 eV.", "At a charge of +3, with two unpaired electrons and 62% of the atoms' spin on one Ta, it has 6 O at 2.04 to 2.17 Å. At a charge of +2, with three unpaired electrons and 61% of the atoms' spin on one Ta, it has 6 O at 2.13 to 2.18 Å. At a charge of +4, with one unpaired electron and 86% of the atoms' spin on one Ta and one Sc, it has 6 O at 1.99 to 2.10 Å, and one Sc atom has moved 0.7 Å away from it. At a charge of +1, it has 6 O at 2.15 Å. At a charge of +5, it has 6 O at 1.95 to 2.03 Å, and one Sc atom has moved 0.8 Å away from it.", "The defect's own relaxation in HSE06 gained 0.03 eV at +5, 0.02 eV at +4, 0.01 eV at +3, 0.02 eV at +2, 0.01 eV at +1, 0.01 eV at 0 and 0.02 eV at −1.", "At a charge of +5 the defect can capture an electron from the conduction-band bottom, which frees 3.07 eV. The atoms then move, by 1.8 amu^½ Å in mass-weighted distance, and give 1.08 eV to phonons, so the emission peaks at 1.99 eV. Of that relaxation, 0.33 eV is the correction for the cell's size, mostly for the ions' polarisation beyond it. The motion and its forces are only those within the cell. By the forces that set off that motion, the phonons' mean energy is 67 meV, and so the Huang–Rhys factor is 16. That makes the band 0.63 eV wide at half its height in the cold, and 0.68 eV at 300 K. The two states' parabolas cross 0.92 eV up, which is the classical barrier to capture without light. Any error in HSE06's gap passes into these energies. Stiff modes rule the phonons' mean energy, so the Huang–Rhys factor is a lower bound. This isn't the light of a transition within Ta's own d or f shells, which wasn't calculated. In our one test, HSE06 put the emission of C in GaN 0.6 eV too low.", "Where Ta has a partly filled d or f shell, its levels are less sure, since its starting structures and spins come from semilocal functionals, and a hybrid too can misplace such a shell. At a charge of +5 the correction for the cell's size is 3.8 eV. It takes the charge as a point, and hasn't been tested here at so high a charge, so what rests on that state is less sure than usual.", "The charge +3 is stable by only 0.11 eV, which is within this method's error, so it may not be stable at all. HSE06 often makes so wide a gap too narrow, by a few tenths of an eV or, in the widest, by over 2 eV, so levels may lie further from one edge or both than is given, and one just inside the true gap may be missed.", "The functionals r²SCAN, HSE06 and DD-RSH-CAM agree that this defect can turn positive (a donor level) or negative (an acceptor level), and that it is stable at a charge of +5, +4, +3, +2, +1, 0 and −1. A level counts here however deep it is, and needn't dope the crystal. Of the levels that can be compared, (0/−1) differs most: r²SCAN, HSE06 and DD-RSH-CAM put it 86%, 90% and 84% of the way up their gaps, and differ by 6% of the gap. These results aren't independent: each hybrid starts from r²SCAN's structures and spins and tries no other charge, and r²SCAN takes HSE06's band edges.", "Across a series of dopants between the atoms in this crystal, r²SCAN, HSE06 and DD-RSH-CAM mostly agree on the trend of the levels that all three give as values. Among 12 dopants, 86 pairs of those levels have the same charges and lie at least 5% of the gap apart in some functional, and all three put 81 of these pairs in the same order. That leaves out any level that one of them doesn't settle, on which they may agree less. On whether a dopant can turn positive, negative, both or neither anywhere in the gap, they agree for 13 of the 13 whose stable charges all three give.", "The remaining notes are on the crystal's structure and ground state.", "Only estimates put some other structures of this formula higher, so one may still be lower. They rest partly on a stored DFT result in ABINIT's r²SCAN, shifted by a fit to the scale of our DFT code's r²SCAN, and partly on a structure that a learned potential relaxed, and DFT didn't."]}, "run_times": {"this_property": ["Our DFT code, r²SCAN single point (40 atoms, 3×3×3 k-mesh): 9 s on 4 vCPUs (AMD EPYC).", "Our DFT code, HSE06 single point with band energies (40 atoms, 3×3×3 k-mesh, bands at 3 k-points): 2.1 min on 16 vCPUs (AMD EPYC).", "Our DFT code, r²SCAN single point with band energies (40 atoms, 4×4×4 k-mesh, bands at 4 k-points): 6 s on 16 vCPUs (AMD EPYC).", "Our DFT code, r²SCAN DFPT Γ-point phonons, permittivity and Born charges with their ground state (40 atoms, 3×3×3 k-mesh, further k-points of its own for the field's response): 77 s on 16 vCPUs (AMD EPYC).", "pydefect, finite-size charge corrections, 46 runs: 2 to 4 s each on 4 vCPUs, summing to 1.8 min.", "Its runs, timed or not, include those on the perfect crystal, and the semilocal search for the defect's structures."]}}